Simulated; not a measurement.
{"fragment": "SiBrI2", "formula": "SiBrI2", "face": "Mo₃Si(110)", "about": "Part of a network of reactions for the thermal atomic layer deposition of Mo3Si on itself. The slab was cut from the crystal at rev-vdW-DF2's lattice (a = 4.891 Å), and is 6.7 Å thick, with its lowest 44% of atoms held and Si outermost. In rev-vdW-DF2 it had the lowest surface energy of 15 endings of 5 low-index faces that aren't polar, each in its smallest cell, at chemical potentials midway between those of the film's equilibria with its two neighbouring solids. In rev-vdW-DF2's tests of this slab with Cl, CO and an adatom, a finer k-mesh than the energies' moved an energy of adsorption by up to 0.008 eV (0.5%), a wider cell (where the site was the same) by 0.005 eV (0.3%), and more held layers by 0.05 eV (3.1%), where the percentages are of those energies' mean size.", "method": "Plane-wave PAW DFT. rev-vdW-DF2 made the structures and vibrations, from starts that learned potentials proposed, and r²SCAN+rVV10, optB88-vdW and RPBE are single points on those structures. optB88-vdW is close kin to rev-vdW-DF2, so their agreement shows little, and RPBE has no dispersion, so it binds large fragments too weakly. A star marks what is adsorbed. Each fragment is alone in its cell on a clean face, where a film that grows is crowded and rough. Energies are electronic, with no zero-point energy unless they say so. The slab is Mo48Si24, with its lowest 32 atoms held, in a cell of 1.35 nm² by 22.5 Å, with a dipole correction. Its k-mesh is 2×2 shifted for structures and 3×3 shifted for energies, which are extrapolated from a Gaussian smearing of 0.2 eV. Each energy had a search for lower electronic states. rev-vdW-DF2's also tested for a magnet, and the other methods have spin only where it found one. Free molecules and solids were relaxed in rev-vdW-DF2 too, in cells and meshes of their own, and each method has one cutoff for them and the slab. Atoms count as bonded within 1.22 times the sum of their covalent radii plus 0.1 Å, and hollows of different stacking aren't told apart. Wavenumbers are with the slab held still, so by the reduced mass the stretch of a bond to one of its atoms is too low, by up to about half where that atom is much the lighter.", "search": "The learned potential PET-MAD relaxed 112 starts, which were made by docking it at random sites. It then tried 64 changes to the lowest. Another learned potential relaxed 144 more starts. DFT relaxed 4 of the proposed structures.", "known_errors": ["Against 9 binding energies of H, O and small molecules on Ru, Rh and Ir, derived from measurements, the mean absolute error was 0.33 eV (29% of the mean size) in rev-vdW-DF2, 0.49 (43%) in r²SCAN+rVV10, 0.33 (29%) in optB88-vdW and 0.29 (25%) in RPBE. In rev-vdW-DF2, all of them were too strong. RPBE's error is mostly that of NH₃ and two alkanes, which it binds too weakly or not at all. In rev-vdW-DF2, 7 differences between them of over 0.2 eV (0.61 on average) were 25% off, and 100% had the right sign. So rev-vdW-DF2 missed our pass mark (0.2 eV and 25%, with differences under 50% off and 85% right in sign). Trends between faces are barely tested. No measured case had a halogen, a precursor or a large ligand, or was on Mo or a compound.", "A random 75 early fragments were searched again, about three times as hard and from another seed. In rev-vdW-DF2 that found a state over 0.1 eV lower (3% of a mean formation energy) in 6 of them, by at most 0.8 eV. The larger ones among them had had about 50 to 65 starts on PET-MAD, where later ones have 112."], "first_starts_that_became_something_else_on_PET-MAD": {"SiBr* + 2 I*": 14, "SiBrI* + I*": 8, "SiI* + Br* + I*": 5, "SiI2* + Br*": 4, "others": 1}, "formation_energy_eV": {"reaction": "HBr(g) + SiH4(g) + 2 HI(g) → SiBrI2* + 3.5 H2(g)", "rev-vdW-DF2": -4.36, "r²SCAN+rVV10": -4.33, "optB88-vdW": -4.4, "RPBE": -2.93, "range": "1.47 eV, 37% of their mean size (0.07 eV without RPBE)", "signs": "agree"}, "in_rev-vdW-DF2": {"bonded": "Si to 1 Mo; I to 1 Mo (×2)", "bonds_to_the_slab_Å": {"Si2–Mo(s)": [2.47], "I3–Mo(s)": [2.96], "I4–Mo(s)": [2.96]}, "own_bonds_Å": {"Br1–Si2": 2.27, "Si2–I3": 2.68, "Si2–I4": 2.68}, "bader_charge_e": -0.35, "bader_charges_e": {"Br1": -0.63, "Si2": 0.97, "I3": -0.34, "I4": -0.34}, "work_function_eV": {"clean": 4.7, "with_it": 4.84}, "d_band_centre_of_the_bonded_atoms_when_clean_eV": -0.28, "largest_move_of_a_slab_atom_Å": 0.13, "wavenumbers_cm-1": "32 35 37 54 75 80 87 93 120 218 269 408", "poses_and_their_eV_above_it_on_the_structures_mesh": [["Si to 1 Mo; I to 1 Mo (×2)", 0.0], ["Br to 1 Mo; Si to 1 Mo; I to 1 Mo", 0.18]], "structure_Å": "Br1 0.00 0.00 3.66; Si2 -0.84 -1.18 1.92; I3 -3.46 -1.28 2.47; I4 -0.05 -3.69 2.47; Mo(s) -0.55 -0.78 -0.50; Mo(s) -3.69 -1.00 -0.47; Mo(s) 0.29 -3.82 -0.47"}, "run_times": ["a search for a fragment's poses with the learned potential PET-MAD (76 atoms): 280 s on 16 vCPUs (AMD EPYC).", "relaxations with a learned potential, and not DFT (76 atoms): 20 s on one shared H100.", "rev-vdW-DF2 relaxation of a slab, 5 runs (72 to 76 atoms): 31 to 136 s each on 16 vCPUs (AMD EPYC, Intel Xeon).", "rev-vdW-DF2 single point on a slab, with a search for lower electronic states, 3 runs (72 to 76 atoms): 19 to 503 s each on 16 vCPUs (AMD EPYC, Intel Xeon).", "r²SCAN+rVV10 single point on a slab, with a search for lower electronic states, 2 runs (72 to 76 atoms): 95 to 164 s each on 16 vCPUs (AMD EPYC).", "optB88-vdW single point on a slab, with a search for lower electronic states, 2 runs (72 to 76 atoms): 30 to 58 s each on 16 vCPUs (AMD EPYC, Intel Xeon).", "RPBE single point on a slab, with a search for lower electronic states, 2 runs (72 to 76 atoms): 39 to 176 s each on 16 vCPUs (AMD EPYC, Intel Xeon).", "rev-vdW-DF2 force constants of an adsorbate by finite differences in the DFT code (76 atoms): 823 s on 16 vCPUs (Intel Xeon)."]}